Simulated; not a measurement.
{"formula": "InCl", "space_group": "P2_13", "property": "relaxed structure and ground state", "method": {"name": "BLYP", "program": "dft", "in_general": "The crystal is relaxed with density functional theory in a plane-wave PAW code, using BLYP, a GGA functional, with spin. DFT starts from a learned potential's guess (PET-MAD or PET-OMat) where that lies near the starting structure, and from the starting structure too where the guess goes far. A few collinear magnetic orders are tried wherever a moment survives, and the relaxation keeps the starting symmetry unless such an order lowers it. All this is at 0 K, for perfectly ordered crystals, without zero-point energy, spin–orbit coupling, a Hubbard U or long-range dispersion forces."}, "values": {"volume_Å3_per_atom": 38.77, "density_g_per_cm3": 3.22, "formation_energy_eV_per_atom": -1.028, "band_gap_eV": 2.55, "least_direct_gap_eV": 2.55, "magnetic_order": "none"}, "structure": {"cell": {"a": 13.538}, "sites": [["In", "4a", 0.0029, 0.0029, 0.0029], ["In", "4a", 0.4859, 0.4859, 0.4859], ["In", "12b", 0.003, 0.7576, 0.7516], ["In", "12b", 0.0041, 0.7445, 0.2532], ["Cl", "4a", 0.2155, 0.2155, 0.2155], ["Cl", "4a", 0.7827, 0.7827, 0.7827], ["Cl", "12b", 0.0222, 0.2884, 0.9681], ["Cl", "12b", 0.0256, 0.2838, 0.4666]], "relaxed_in": "BLYP", "starting_structure": "a measured one from the Crystallography Open Database", "before_relaxation": {"space_group": "P2_13", "cell": {"a": 12.368}, "sites": [["In", "4a", 0.032, 0.032, 0.032], ["In", "4a", 0.469, 0.469, 0.469], ["In", "12b", 0.028, 0.752, 0.778], ["In", "12b", 0.0292, 0.7487, 0.2788], ["Cl", "4a", 0.2029, 0.2029, 0.2029], ["Cl", "4a", 0.7983, 0.7983, 0.7983], ["Cl", "12b", 0.004, 0.304, 0.9472], ["Cl", "12b", 0.0097, 0.3025, 0.45]]}}, "measured": ["Measured at an unlisted temperature: a = 12.368 Å (Acta Crystallographica 20, 905, 1966; COD 2310999). The relaxed volume is 31.1% larger. In the measured cell, the relaxed fractional coordinates put the farthest atom 0.62 Å from its measured place."], "notes_on_the_results": {"notes": ["Relaxed InCl: space group P2_13, 64 atoms in the primitive cell, 38.77 Å³ per atom, 3.22 g/cm³", "Neighbours: In1 and In3 have 3 Cl at 2.99 to 3.03 Å [InCl₃ trigonal pyramid]. In2 and In4 have 3 Cl at 3.03 to 3.08 Å [InCl₃ trigonal pyramid]. Cl1, Cl2 and Cl4 have 3 In at 2.99 to 3.05 Å. Cl3 has 3 In (1 at 3.02, 1 at 3.07 and 1 at 3.08 Å).", "DFT ends in this structure from a learned potential's guess, which lay near the starting structure.", "Formation energy: −1.028 eV per atom, from tetragonal In (space group I4/mmm) and Cl₂ molecules.", "Magnetism: no moments survive from a start with parallel spins.", "Band gap (BLYP): 2.55 eV, direct, at Γ."]}, "run_times": {"this_calculation": ["The learned potential PET-MAD, first guess at the structure, which DFT may not use (64 atoms): 14 s on 4 vCPUs (AMD EPYC).", "BLYP single point (64 atoms, 2×2×2 k-mesh, spin-polarised): 19 s on 16 vCPUs (AMD EPYC).", "BLYP relaxation, 3 runs (64 atoms): from 12 s (4 k-points, 2 steps) to 74 s (2×2×2 k-mesh, 9 steps) on 16 vCPUs, summing to 1.8 min.", "BLYP single point with band energies, 2 runs (64 atoms, 4 k-points): 14 s (bands at 3 k-points) and 81 s (bands at 24 k-points) on 16 vCPUs.", "Together these used 61 vCPU-minutes."]}}